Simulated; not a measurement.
{"title": "SnCl₄(g) → SnCl₃* + Cl*, at neighbouring atoms of two dimers in one row (bare Ge and bare Ge) on otherwise H-covered Si(001)-2×1", "sort": "dissociative adsorption", "process": "epitaxy on Si from the vapour, or its doping, pretreatment or contamination", "equation": "SnCl₄(g) → SnCl₃* + Cl*", "surface": "H-covered Si(001)-2×1: rows of dimers, eight to a cell. Each dangling bond bears H, except at the reacting site. The site is neighbouring atoms of two dimers in one row (Ge and Ge), which are bare. What it costs to uncover a site isn't counted. In the equation, * marks a group on the surface.", "molecules": ["tin tetrachloride"], "series": [{"series": "dissociative adsorption, as the reaction changes (crystal: Si; face: (001)-2×1; cover of the other sites: H; at neighbouring atoms of two dimers in one row (bare Ge and bare Ge))", "what_changes": "the reaction", "here": "SnCl₄(g) → SnCl₃* + Cl*"}, {"series": "dissociative adsorption, as the site's atoms change (reaction: SnCl₄(g) → SnCl₃* + Cl*; crystal: Si; face: (001)-2×1; cover of the other sites: H; site: neighbouring atoms of two dimers in one row)", "what_changes": "the site's atoms", "here": "at neighbouring atoms of two dimers in one row (bare Ge and bare Ge)"}, {"series": "dissociative adsorption, as the site changes (reaction: SnCl₄(g) → SnCl₃* + Cl*; crystal: Si; face: (001)-2×1; cover of the other sites: H; site's atoms: Ge and Ge)", "what_changes": "the site", "here": "at neighbouring atoms of two dimers in one row (bare Ge and bare Ge)"}], "method": {"slab": "The slab has 7 atomic layers, and was built at the bulk's r²SCAN+rVV10 lattice constants. Its lowest two layers are held, as is the underside's ending of H. The top's reconstruction and cover were chosen, and weren't tested against others. For this record DFT relaxed all but the 64 held atoms of the slab's 158 (Ge₂Si₁₁₀H₄₆), in a periodic cell of 15.37 by 15.37 Å at 90° (2.36 nm²) that is 30 Å high.", "dft": "Plane-wave PAW DFT in our DFT code, with a cutoff of 510 eV (around which the plane waves fade out), the single k-point (0.25, 0.25), Gaussian smearing of 0.02 eV and a dipole correction. Each gas is one molecule in a box, at the same cutoff. Structures were converged on r²SCAN+rVV10's own forces, to 0.03 eV/Å unless a doubt says otherwise, by our optimiser, in which a learned potential only chooses the next point. Each energy is then a single point with a search for lower electronic states, magnetic ones included. The values in HSE06-D3(BJ), rev-vdW-DF2 and RPBE are such single points on r²SCAN+rVV10's structures, and not those methods' own minima or saddles. RPBE has no dispersion term, so can put a state that dispersion binds, as it does a large adsorbed molecule, far too high.", "search": "Paths were searched with the potential PET-MAD (PET-MAD-S 1.6, learned from r²SCAN without spin), with D3(BJ) added. From 2 choices of reacting atoms it relaxed 80 poses with the bonds half made, tried to climb from 7 of them to saddles, and drove the bonds from 10 other starts, and found 10 paths, repeats included. DFT puts this surface lowest with opposed spins on its two bare atoms, but the potential knows no spin and searched on the closed shell's structure, so a radical's route could have been missed. One of the lowest paths was then tried in DFT. A lower path, or another reaction altogether, may exist. Any barrier between the gas and the path's start wasn't searched for in DFT.", "zero_point_terms": "They are harmonic, from the vibrations of 14 atoms at and around the reacting bonds, with all the others held. Each is for r²SCAN+rVV10's own states, and needn't suit a method whose value is between others."}, "known_errors": ["This sort of step missed our check against measurements. Against 3 measured activation energies of hydrides' and HCl's sticking on Si(001) and Ge(001), with zero-point terms added and the lowest of our mechanisms for each, r²SCAN+rVV10 was off by 0.33 eV on average (98% of their mean size), and too low in each. On the same structures the error was 0.26 eV (77%) in HSE06-D3(BJ), 0.21 eV (62%) in rev-vdW-DF2, 0.19 eV (57%) in RPBE. An apparent activation energy of sticking is only a rough measure of the saddle's energy from the gas.", "In 94 random steps of this kind, a second search with two to four times the tries found a path more than 0.1 eV lower, or one with no barrier, in 6, where barriers averaged 1.0 eV. Six slower ones hadn't ended, and neither search can find a mechanism that wasn't among its routes.", "On our structures, mostly of non-metals, VASP's single points repeated 133 of r²SCAN+rVV10's barriers to 0.008 eV on average (1% of their mean size), and 159 reaction energies to 0.012 eV (1%). A finer k-mesh moved such values by under 0.01 eV on average (under 1%), and by 0.17 eV at most.", "Energies are electronic ones, extrapolated to no smearing, with no zero-point, thermal or entropy terms and no spin–orbit coupling. They hold for this slab and coverage, and the slab's size wasn't varied for this case."], "reacting_bonds": {"site_and_mechanism": "SnCl₃ goes to a surface Ge atom and Cl to the other", "bonds_to_form": ["Sn159–Ge15", "Cl160–Ge11"], "bonds_to_break": ["Sn159–Cl160"]}, "outcome": "No barrier was found along this path. DFT followed it downhill to the reacted state. It starts 0.21 eV below the reactants apart, with the gas's nearest atom 4.0 Å from one of the surface's.", "values": [{"quantity": "barrier from the path's start to its end", "definition": "No saddle was found, in r²SCAN+rVV10. The other methods didn't test that.", "eV": {"r²SCAN+rVV10": 0.0}}, {"quantity": "reaction energy", "definition": "The energy of the path's end less that of the reactants apart. It's negative where the step releases energy. The product is the minimum in which this path ends, and may not be the lowest.", "eV": {"r²SCAN+rVV10": -2.78, "HSE06-D3(BJ)": -3.09, "rev-vdW-DF2": -2.74, "RPBE": -1.78}, "agreement": "The slab's 3 methods with dispersion agree on the sign, and span 0.35 eV, or 13% of r²SCAN+rVV10's value. RPBE, without dispersion, has the same sign as r²SCAN+rVV10.", "zero_point_term_to_add_eV": {"r²SCAN+rVV10": 0.03}}], "states": {"about": "All of these are r²SCAN+rVV10's, unless a key names another method. An atom's number is its place in the cell, and a bonded neighbour is any atom within about 1.3 times the sum of the covalent radii, which at a saddle can be a mere contact. Energies count from the surface before the step, with any arriving gas far away. Stiff vibrations are the harmonic ones above 1300 cm⁻¹, of the atoms around the reacting bonds alone. Bader's charges are left out where their basins were doubtful, and on a slab with covalent bonds between like atoms, where their signs can mislead. Löwdin's are on another scale, and are too positive by the electrons that their orbitals miss, as their mean shows. Atoms' moments are Hirshfeld's. A slab's gap and edges are those of the whole thin slab at its k-points, surface states and underside included, so they aren't the material's own. Those points omit Γ, so they can overstate even the slab's gap, and serve only to compare states. Where a molecule has no bound empty level, its LUMO is a state of its box. The dipole is the whole cell's, and is positive where its positive end is on top.", "in_order": [{"state": "the surface before the step", "is": "a minimum", "stiff_vibrations_per_cm": [2158, 2161], "bonded_neighbours_Å": {"Ge11": "Si27 2.38, Si23 2.39, Si12 2.46", "Ge15": "Si27 2.38, Si31 2.39, Si16 2.45"}, "loewdin_charges_e": {"Ge11": -0.05, "Ge15": -0.05, "mean of all atoms": 0.04}, "moments_muB": {"cell": 0.0, "Ge15": -0.51, "Ge11": 0.51}, "gap_eV": {"r²SCAN+rVV10": 1.06, "HSE06-D3(BJ)": 1.41}, "band_edges_from_the_vacuum_eV": {"r²SCAN+rVV10": {"highest_filled": -5.12, "lowest_empty": -4.06}, "HSE06-D3(BJ)": {"highest_filled": -5.27, "lowest_empty": -3.87}}, "dipole_e_Å": 0.19}, {"state": "the arriving gas", "is": "a molecule of SnCl₄", "lengths_Å": {"Sn159–Cl160": 2.29}, "bonded_neighbours_Å": {"Sn159": "Cl160 2.29, Cl163 2.30, Cl161 2.30, Cl162 2.30", "Cl160": "Sn159 2.29"}, "loewdin_charges_e": {"Sn159": 1.33, "Cl160": -0.27, "mean of all atoms": 0.05}, "homo_lumo_gap_eV": {"r²SCAN+rVV10": 4.75, "HSE06-D3(BJ)": 5.72}}, {"state": "the path's start", "is": "no minimum, but the point from which DFT's free relaxation began, as the potential's search placed it", "energy_eV": -0.21, "lengths_Å": {"Sn159–Ge15": 5.24, "Cl160–Ge11": 3.98, "Sn159–Cl160": 2.3}}, {"state": "the path's end", "is": "a minimum", "energy_eV": -2.78, "lengths_Å": {"Sn159–Ge15": 2.62, "Cl160–Ge11": 2.18, "Sn159–Cl160": 4.32}, "stiff_vibrations_per_cm": [2174, 2181], "bonded_neighbours_Å": {"Ge11": "Cl160 2.18, Si27 2.39, Si23 2.39, Si12 2.45", "Ge15": "Si27 2.38, Si31 2.40, Si16 2.45, Sn159 2.62", "Sn159": "Cl161 2.32, Cl162 2.35, Cl163 2.36, Ge15 2.62", "Cl160": "Ge11 2.18"}, "loewdin_charges_e": {"Ge11": 0.25, "Ge15": -0.13, "Sn159": 1.03, "Cl160": -0.26, "mean of all atoms": 0.04}, "gap_eV": {"r²SCAN+rVV10": 1.97, "HSE06-D3(BJ)": 2.43}, "dipole_e_Å": -0.58}]}, "structures": {"about": "Positions in Å of the reacting groups and the atoms that hold them, with the vacuum along +z. The slab is periodic in its plane, so two bonded atoms may be printed a cell apart. The minima and saddles are r²SCAN+rVV10's.", "the path's start": "Ge11 8.41 7.67 15.01; Si12 10.86 7.68 15.00; Ge15 8.40 11.55 15.01; Si16 10.86 11.54 15.01; Si23 7.78 5.73 13.76; Si27 7.75 9.61 13.79; Si31 7.78 13.49 13.76; Sn159 7.92 10.89 20.19; Cl160 8.57 9.34 18.62; Cl161 8.41 10.13 22.30; Cl162 9.04 12.87 19.82; Cl163 5.66 11.25 20.02", "the path's end": "Ge11 8.43 7.65 14.95; Si12 10.88 7.68 15.00; Ge15 8.44 11.53 14.95; Si16 10.89 11.53 14.99; Si23 7.78 5.70 13.74; Si27 7.76 9.59 13.73; Si31 7.79 13.51 13.76; Sn159 7.58 12.01 17.38; Cl160 7.60 7.71 16.97; Cl161 6.90 10.58 19.07; Cl162 9.25 13.34 18.36; Cl163 5.74 13.48 17.17"}, "run_times": ["relaxations with the learned potential PET-MAD and D3(BJ) (158 atoms): 22 s on 8 vCPUs (Intel Xeon).", "r²SCAN+rVV10 relaxation in our DFT code, with the learned potential PET-MAD choosing the steps, 4 runs (158 to 163 atoms): 63 to 1,016 s each on 16 vCPUs (AMD EPYC).", "r²SCAN+rVV10 single point in our DFT code, with a search for lower electronic states, 6 runs (158 to 163 atoms): 145 to 357 s each on 16 vCPUs (AMD EPYC).", "search for the step's paths with the learned potential PET-MAD and D3(BJ) (163 atoms): 626 s on 16 vCPUs (Intel Xeon).", "r²SCAN+rVV10 relaxation of a molecule in our DFT code, with the learned potential PET-MAD choosing the steps (5 atoms): 12 s on 8 vCPUs (AMD EPYC).", "r²SCAN+rVV10 single point of a molecule in our DFT code, with a search for lower electronic states (5 atoms): 16 s on 8 vCPUs (AMD EPYC).", "r²SCAN+rVV10 search for saddles and their ends in our DFT code, with the learned potential PET-MAD choosing the steps (163 atoms): 1,178 s on 16 vCPUs (AMD EPYC).", "rev-vdW-DF2 single point of a molecule in our DFT code, with a search for lower electronic states (5 atoms): 15 s on 8 vCPUs (AMD EPYC).", "RPBE single point of a molecule in our DFT code, with a search for lower electronic states (5 atoms): 8 s on 8 vCPUs (AMD EPYC).", "HSE06-D3(BJ) single point of a molecule in our DFT code, with a search for lower electronic states (5 atoms): 21 s on 8 vCPUs (AMD EPYC).", "rev-vdW-DF2 single point in our DFT code, with a search for lower electronic states, 2 runs (158 to 163 atoms): 112 to 216 s each on 16 vCPUs (AMD EPYC).", "RPBE single point in our DFT code, with a search for lower electronic states, 2 runs (158 to 163 atoms): 79 to 184 s each on 16 vCPUs (AMD EPYC).", "HSE06-D3(BJ) single point in our DFT code, with a search for lower electronic states (158 atoms): 21 s on one H200.", "HSE06-D3(BJ) single point in our DFT code, with a search for lower electronic states (163 atoms): 24 s on one H100.", "r²SCAN+rVV10 force constants by finite differences in our DFT code, 2 runs (158 to 163 atoms): 1,890 to 2,905 s each on 16 vCPUs (AMD EPYC).", "r²SCAN+rVV10 force constants by finite differences in our DFT code (5 atoms): 138 s on 8 vCPUs (AMD EPYC)."]}